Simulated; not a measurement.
{"formula": "NbON", "space_group": "P2_1/c", "property": "point defect", "of": {"defect": "interstitial N"}, "method": {"name": "HSE06 supercell at one k-point, with the atoms held where r²SCAN left them after a search in PBEsol, and corrected for its size", "program": "VASP 6.6.1, with our DFT code for the band gap and the permittivities, and pydefect 0.10.1 for the correction", "known_error": "This sort of defect wasn't checked systematically, but donors' levels deeper than 0.1 eV were 0.3 eV from measured ones on average, and anion vacancies' 0.5 eV."}, "notes": ["Charges from +3 to −3 were calculated, in a supercell of 96 atoms whose images lie 10.4 Å apart. There, at one mean-value k-point, away from Γ, VASP relaxed 32 defect structures with PBEsol, and then, with r²SCAN, the best at each charge that the defect held. A relaxation stops, often at its first step in the second functional, once it is predicted to gain under 4 meV more in the first or 8 meV in the second, and that gain is counted. One that runs out of steps may have up to 50 meV left. The size correction (after Kumagai and Oba) uses a static permittivity of 22 to 40 by axis.", "The search stops at a charge of +3, though the defect has more electrons to lose. So a level may be missing where the Fermi level is low.", "Only its likeliest places were calculated, so a lower one may have been missed. Only the nearest neighbours are listed, so longer bonds may be left out.", "In such a compound of Nb, HSE06's gap may be too wide as well as too narrow, and the levels' depths err with it.", "The remaining notes are on the crystal's structure and ground state.", "The gap in r²SCAN is typically 20 to 30% too narrow, by our tests."], "caution": "Some of these results are doubtful; see the notes after them.", "structure": {"cell": {"a": 4.982, "b": 5.04, "c": 5.197, "beta": 99.72}, "sites": [["Nb", "4e", 0.2074, 0.0483, 0.2804], ["O", "4e", 0.4394, 0.1782, 0.6503], ["N", "4e", 0.0547, 0.7451, 0.5253]], "relaxed_in": "r²SCAN", "starting_structure": "a measured one from the Crystallography Open Database"}, "values": {"host_band_gap_eV": 2.76, "stable_charges": [3, 1, -1], "further_charges_may_be_stable": true, "transition_levels": [{"charges": "+3/+1", "above_valence_band_eV": 0.78, "below_conduction_band_eV": 1.99}, {"charges": "+1/-1", "above_valence_band_eV": 1.71, "below_conduction_band_eV": 1.05}]}, "ground_state": {"method": "r²SCAN", "program": "our DFT code", "energy_above_hull_meV_per_atom": 0, "magnetic_order": "none"}, "notes_on_the_results": {"notes": ["VASP then ran HSE06 on five of the defect's structures and on the perfect cell, with the atoms held. Those are the states that were stable in r²SCAN or might become so, and the hybrid hasn't tested any other charge. The valence-band top is the perfect cell's highest level, moved by r²SCAN's step from its k-point to the true top, and the gap of 2.8 eV is HSE06's by our DFT code.", "As the Fermi level rises through the gap, the defect's charge goes from +3 to +1, then −1. (+3/+1) lies 0.78 eV above the valence-band top and 1.99 eV below the conduction-band bottom. It takes more than one electron at once (negative U), and there the charge +2 lies 0.14 eV higher. (+1/−1) lies 1.71 eV above the valence-band top and 1.05 eV below the conduction-band bottom. It takes more than one electron at once (negative U), and there the charge 0 lies 0.60 eV higher.", "Counting from the valence-band top, the study from r²SCAN's energies, in the same gap, has (+3/+1) at 0.80 eV; (+1/−1) at 1.71 eV.", "At a charge of −1, it has 1 N at 1.40 Å. At a charge of +1, it has 2 N at 1.42 to 1.50 Å. At a charge of +3, it has 1 N at 1.26 Å and 1 O at 1.35 Å.", "At a charge of +3, HSE06 leaves a force of 1.6 eV/Å, net of any in the perfect cell, on an atom, so that state might gain up to some tenths of an eV by relaxing."]}, "run_times": {"this_property": ["Our DFT code, r²SCAN single point (12 atoms, 80 k-points): 10 s on 4 vCPUs (Intel Xeon Platinum 8488C).", "Our DFT code, HSE06 single point with band energies (12 atoms, 80 k-points, bands at 5 k-points): 65 s on 16 vCPUs (AMD EPYC).", "Our DFT code, r²SCAN single point with band energies (12 atoms, 160 k-points, bands at 4 k-points): 11 s on 4 vCPUs (AMD EPYC).", "Our DFT code, r²SCAN DFPT Γ-point phonons, permittivity and Born charges with their ground state (12 atoms, 120 k-points, further k-points of its own for the field's response): 26 s on 16 vCPUs (AMD EPYC).", "pydefect, finite-size charge corrections, 42 runs: 2 to 5 s each on 4 vCPUs, summing to 1.8 min.", "Its runs, timed or not, include those on the perfect crystal, and the semilocal search for the defect's structures."]}}